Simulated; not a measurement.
{"formula": "Y3Co7Zn2", "space_group": "R-3m", "property": "plasma frequency and Fermi velocity", "method": {"name": "r²SCAN", "program": "The DFT code and BoltzTraP2 26.3.1", "known_error": "In our tests on 28 metals, its plasma frequencies missed the measured ones by 13% in the median and were mostly too high, most of all in the magnets Fe and FeSn, at 1.7 and 2.6 times the measured."}, "notes": ["BoltzTraP2 interpolated the bands from 826 irreducible k-points. The sums over the Fermi surface are at 300 K, without spin–orbit coupling. The plasma frequency is Drude's, unscreened. All electrons are taken to have one mean free path λ, which isn't calculated. Correlations that make electrons heavier are left out.", "These are the figures of the magnetic order that is given, and can change much with that order.", "The remaining notes are on the crystal's structure and ground state.", "r²SCAN puts the magnetic metals Cr, Fe and Co too low in energy beside many of their compounds, so one that has been made can seem unstable, most of all where that element is among its competing phases.", "r²SCAN can give a metal moments that are too large, or that the real one lacks, and can choose the wrong order."], "structure": {"cell": {"a": 5.015, "c": 25.058}, "sites": [["Y", "3a", 0, 0, 0], ["Y", "6c", 0, 0, 0.14], ["Co", "3b", 0, 0, 0.5], ["Co", "18h", 0.168, 0.832, 0.2508], ["Zn", "6c", 0, 0, 0.3326]], "relaxed_in": "r²SCAN", "starting_structure": "a calculated one from the Alexandria database"}, "values": {"plasma_frequency_eV": 3.06, "rms_fermi_velocity_1e5_m_per_s": 3.47, "resistivity_times_mean_free_path_1e-16_ohm_m2": 21.1, "lowest_plasma_frequency_eV": 2.86, "highest_plasma_frequency_eV": 3.43, "resistivity_times_mean_free_path_along_best_axis_1e-16_ohm_m2": 20.5, "resistivity_times_mean_free_path_along_worst_axis_1e-16_ohm_m2": 21.4, "spin_polarisation_of_current_percent": 46}, "ground_state": {"method": "r²SCAN", "program": "dft", "energy_above_hull_meV_per_atom": 51, "magnetic_order": "ferromagnetic"}, "notes_on_the_results": {"notes": ["The plasma frequency is 2.86 eV in the ab plane and 3.43 along c, with a root mean square of 3.06.", "The resistivity times λ is 21.4 × 10⁻¹⁶ Ω m² in the ab plane and 20.5 along c, with a harmonic mean of 21.1.", "The mean plasma frequency is 2.61 eV for the majority spin and 1.59 eV for the minority spin, which add in squares. In these sums the two spins have 0.14 and 0.31 states per eV and atom, with root-mean-square velocities of 5.30 and 2.18 × 10⁵ m/s. With one relaxation time, the current's spin polarisation is 46%, in favour of the majority spin."]}, "run_times": {"this_property": ["r²SCAN single point with band energies, 8 runs (12 atoms, 512 k-points, spin-polarised): from 21 s (bands at 58 k-points) to 54 s (bands at 320 k-points) on 16 vCPUs (AMD EPYC), summing to 5.6 min.", "BoltzTraP2, band interpolation and Boltzmann transport, 4 runs (12 atoms): from 12 s (17 bands, 58 irreducible k-points) to 19 s (18 bands, 826 irreducible k-points) on 4 vCPUs (AMD EPYC), summing to 60 s.", "Together these used 94 vCPU-minutes."]}}